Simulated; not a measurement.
{"step": "HCOOH* → HCOO* + H*", "covered_by": "Cl*, 8 in the cell, or 7.8 a nm²", "face": "Ir(111)", "about": "Part of a network of reactions for the thermal atomic layer deposition of Ir on itself. The slab was cut from the crystal at rev-vdW-DF2's lattice (a = 3.859 Å), and is 11.1 Å thick, with its lowest 67% of atoms held. In rev-vdW-DF2's tests of this slab with Cl, CO and an adatom, a finer k-mesh than the energies' moved an energy of adsorption by up to 0.02 eV (1.0%), a wider cell (where the site was the same) by 0.05 eV (2.3%), and more held layers by 0.06 eV (2.9%), where the percentages are of those energies' mean size.", "method": "Plane-wave PAW DFT in our DFT code. rev-vdW-DF2 made the structures and vibrations, from starts that learned potentials proposed, and r²SCAN+rVV10, optB88-vdW and RPBE are single points on those structures. optB88-vdW is close kin to rev-vdW-DF2, so their agreement shows little. RPBE has no dispersion, so it binds large fragments too weakly, to the slab and to each other. A star marks what is adsorbed. Energies are electronic, with no zero-point energy unless they say so. PET-MAD ran with D3 dispersion. The slab is Ir96, with its lowest 64 atoms held, in a cell of 1.03 nm² by 27.5 Å, with a dipole correction. Its k-mesh is 2×2 shifted for structures and 3×3 shifted for energies, which are extrapolated from a Gaussian smearing of 0.2 eV. Each energy had a search for lower electronic states. rev-vdW-DF2's also tested for a magnet, and the other methods have spin only where it found one. In a bond or a structure the slab's atoms are marked (s) and the layer's (l), and z is from the slab's highest atom under the layer alone. Atoms count as bonded within 1.22 times the sum of their covalent radii plus 0.1 Å, and hollows of different stacking aren't told apart. Wavenumbers are with the slab held still, so by the reduced mass the stretch of a bond to one of its atoms is too low, by up to about half where that atom is much the lighter. The layer is held still too, so the stretch of a heavy atom's bond to one of its light atoms can be several times too low. The layer's copies are spectators, and whatever the equation names is added to them. Every structure has that same count, which stay whole on the slab but are arranged anew, and its energy is taken against the layer alone, as its own search arranged it, which needn't be the lowest way. What is added can squeeze the spectators into the rest of a small cell, which can cost more than on a wide face at this coverage. Only a metal atom that is added, bare or in a complex, may bond to spectators, and not if one of its ligands is their like. Any other bond to one counts as another species, and so as another step. Whether such a layer would form, or last at a process's temperature, isn't tested here. Each reactant and product is at its lowest found, in a cell of its own with the whole layer.", "the_layer_alone_in_rev-vdW-DF2": {"copies_by_their_bonds": {"Cl to 1 Ir": 4, "Cl to 3 Ir": 4}}, "search": "The learned potential PET-MAD began 18 scans and 40 guesses with the bonds half made, tried tops in 112 further arrangements of the spectators, and refined the lowest. DFT tried 3 of its lowest paths, and a lower one may exist. Moves between sites, of the spectators too, are taken to be faster than the step.", "known_errors": ["Against 15 barriers of small molecules on Ru, Rh, Ir and NiAl, derived from measurements (three are those of functionals that match molecular beams, one of them RPBE), the mean absolute error was 0.41 eV (46% of the mean size) in rev-vdW-DF2, 0.50 (55%) in r²SCAN+rVV10, 0.35 (39%) in optB88-vdW and 0.16 (18%) in RPBE. On average rev-vdW-DF2 put the 7 from the gas 0.56 eV (77%) too low, the 5 splittings on the surface 0.29 eV (31%) too low and the 3 recombinations 0.28 eV (22%) too high. In rev-vdW-DF2, 29 differences between them of over 0.2 eV (0.87 on average) were 58% off, and 86% had the right sign. So rev-vdW-DF2 missed our pass mark (0.2 eV and 25%, with differences under 50% off and 85% right in sign). RPBE met it. Trends between faces are barely tested. No measured case had a halogen, a precursor or a large ligand, or was on Mo or a silicide.", "That check is of clean faces. Among spectators only two values were checked, water's binding among O on Ru and CO's barrier to burning among O on Rh (with 0.44 of a layer, against the measured 0.5), and the mean absolute error was 0.18 eV (20% of the mean size) in rev-vdW-DF2, 0.33 (37%) in r²SCAN+rVV10, 0.18 (21%) in optB88-vdW and 0.27 (30%) in RPBE. These are too few for a pass.", "A lower arrangement may exist. A fragment that is no step's reactant has seldom had such a start.", "Of 161 random states and tops on covered faces, a search twice as long from another seed found one lower by over 0.1 eV for 29 (18%), by 1.12 eV at most, and only a higher one for 25. It found one for 1 of the 2 that had none.", "In 14 random cases with no spin in the narrower cells, VASP's r²SCAN+rVV10 gave the saddles' heights over their two ends within 0.008 eV of this program's on average (1.0% of their mean size), and 0.04 eV at worst."], "outcome": "The top is a saddle that was converged on DFT's forces, with a negative curvature along its mode. DFT relaxations from its two sides gave the structures before and after it. Those could stop at 0.05 eV/Å, so either may be a shelf and no true minimum.", "top_above_the_reactants_eV": {"covered": {"rev-vdW-DF2": 1.01, "r²SCAN+rVV10": 0.95, "optB88-vdW": 1.08, "RPBE": 1.92, "range": "0.97 eV, 78% of their mean size (0.13 eV without RPBE)"}, "clean": {"rev-vdW-DF2": 0.39, "r²SCAN+rVV10": 0.41, "optB88-vdW": 0.37, "RPBE": 0.43}}, "top_above_the_free_molecule_eV": {"covered": {"rev-vdW-DF2": 0.72, "r²SCAN+rVV10": 0.6, "optB88-vdW": 0.72, "RPBE": 1.98, "range": "1.38 eV, 137% of their mean size (0.12 eV without RPBE)", "signs": "agree"}, "clean": {"rev-vdW-DF2": -0.35, "r²SCAN+rVV10": -0.55, "optB88-vdW": -0.38, "RPBE": 0.37}}, "top_above_the_products_eV": {"covered": {"rev-vdW-DF2": 0.87, "r²SCAN+rVV10": 0.94, "optB88-vdW": 0.98, "RPBE": 0.83, "range": "0.15 eV, 17% of their mean size (0.11 eV without RPBE)"}, "clean": {"rev-vdW-DF2": 1.01, "r²SCAN+rVV10": 1.2, "optB88-vdW": 1.0, "RPBE": 0.85}}, "reaction_energy_eV": {"covered": {"rev-vdW-DF2": 0.14, "r²SCAN+rVV10": 0.01, "optB88-vdW": 0.1, "RPBE": 1.09, "range": "1.08 eV, 322% of their mean size (0.13 eV without RPBE)", "signs": "too near zero to tell"}, "clean": {"rev-vdW-DF2": -0.62, "r²SCAN+rVV10": -0.78, "optB88-vdW": -0.63, "RPBE": -0.43}}, "rise_of_the_top_from_the_clean_face_eV": {"rev-vdW-DF2": 1.07, "r²SCAN+rVV10": 1.15, "optB88-vdW": 1.11, "RPBE": 1.61, "range": "0.54 eV, 44% of their mean size (0.08 eV without RPBE)", "signs": "agree"}, "rates": {"about": "By transition-state theory, at kT/h over the highest in free energy of the top and the two sides, with no tunnelling, diffusion or count of equivalent paths. Where two fragments meet, a constant is per site, and is to be multiplied by both coverages. The adsorbate's atoms vibrate harmonically on a rigid slab, with imaginary modes and those under 50 cm⁻¹ raised to that, which understates the entropy of what is loosely bound. They leave out the layer's own vibrations and the entropy of its arrangements.", "°C": [200, 300, 400], "forward": {"rev-vdW-DF2_zero_point_change_to_the_top_eV": -0.17, "rev-vdW-DF2_prefactor_over_the_top_at_300_°C_per_s": "4.2e+10", "log10_rate_constant_per_s": {"rev-vdW-DF2": [1.7, 3.2, 4.4], "r²SCAN+rVV10": [2.3, 3.8, 4.8], "optB88-vdW": [1.0, 2.6, 3.8], "RPBE": [-8.0, -4.7, -2.5], "range": [10.3, 8.5, 7.3], "range_without_RPBE": [1.3, 1.2, 1.0]}}, "backward": {"rev-vdW-DF2_zero_point_change_to_the_top_eV": -0.12, "rev-vdW-DF2_prefactor_over_the_top_at_300_°C_per_s": "1.7e+13", "log10_rate_constant_per_s": {"rev-vdW-DF2": [5.1, 6.6, 7.6], "r²SCAN+rVV10": [4.4, 6.0, 7.1], "optB88-vdW": [4.0, 5.7, 6.9], "RPBE": [5.6, 7.0, 8.0], "range": [1.6, 1.3, 1.1], "range_without_RPBE": [1.1, 0.9, 0.7]}}, "from_the_gas": {"about": "Of an ideal gas that is trapped at every collision, and then either leaves or takes this step, on 15 sites a nm². It assumes a free way to where the path begins, which may be a ready hole in the layer, so the real chance may be orders of magnitude lower.", "collisions_per_site_and_s_at_10_Pa": [12000.0, 11000.0, 10000.0], "log10_chance_per_collision_if_the_way_in_is_free": {"rev-vdW-DF2": [-11.2, -10.0, -9.1], "r²SCAN+rVV10": [-9.9, -9.0, -8.2], "optB88-vdW": [-11.2, -10.0, -9.1], "RPBE": [-24.6, -21.0, -18.5], "range": [14.7, 12.0, 10.3], "range_without_RPBE": [1.3, 1.0, 0.9]}}}, "in_rev-vdW-DF2": {"apart": {"HCOOH*": "it lies clear of the slab", "H*": "H to 1 Ir", "HCOO*": "O to 1 Ir (×2)"}, "along_the_path": {"before": {"eV_against_the_top_on_the_structures_mesh": -0.68, "parting_O4–H5_Å": 0.99, "bonded": "O to 1 Ir"}, "top": {"eV_against_the_top_on_the_structures_mesh": 0.0, "parting_O4–H5_Å": 1.67, "bonded": "O to 1 Ir; H to 1 Ir"}, "after": {"eV_against_the_top_on_the_structures_mesh": -0.01, "parting_O4–H5_Å": 1.92, "bonded": "O to 1 Ir; H to 2 Ir"}}, "at_the_top": {"bonds_to_the_slab_Å": {"O1–Ir(s)": [2.06], "H5–Ir(s)": [1.76]}, "own_bonds_Å": {"O1–C2": 1.29, "C2–H3": 1.11, "C2–O4": 1.24}, "bader_charge_e": -0.37, "bader_charges_e": {"O1": -1.05, "C2": 1.58, "H3": 0.08, "O4": -1.09, "H5": 0.11}, "work_function_eV": {"the_layer_alone": 6.01, "with_it": 5.79}, "wavenumbers_cm-1": "194i 135 157 192 305 337 440 529 745 963 968 1255 1322 1582 2904", "to_the_nearest_spectators_Å": ["O4–Cl(l) 2.81", "O1–Cl(l) 2.87", "O1–Cl(l) 2.95"], "structure_Å": "O1 0.00 0.00 2.05; C2 0.80 0.39 2.99; H3 0.45 0.06 3.99; O4 1.84 1.06 2.89; H5 2.02 1.51 1.30; Ir(s) 0.06 0.20 0.00; Ir(s) 1.41 2.59 0.05; Cl(l) 4.25 -0.05 1.96; Cl(l) 0.04 -2.86 1.80; Cl(l) -2.93 0.12 2.30"}}, "notes": ["HCOOH* is bound differently on the clean face (O to 1 Ir), so the two faces' values are of unlike states."], "run_times": ["a search for a fragment's layers with the learned potential PET-MAD (112 atoms): 2,053 s on 16 vCPUs (AMD EPYC).", "anneals by molecular dynamics, and relaxations with a learned potential, and not DFT (104 atoms): 101 s on one shared H100.", "relaxations with a learned potential, and not DFT (104 atoms): 1 s on one shared H100.", "rev-vdW-DF2 relaxation of a slab in our DFT code, 5 runs (104 atoms): 65 to 428 s each on 16 vCPUs (AMD EPYC, Intel Xeon).", "rev-vdW-DF2 single point on a slab in our DFT code, with a search for lower electronic states, 3 runs (104 to 109 atoms): 75 to 1,150 s each on 16 vCPUs (AMD EPYC, Intel Xeon).", "a search for a fragment's poses with the learned potential PET-MAD (101 atoms): 772 s on 16 vCPUs (AMD EPYC).", "a search for a step's saddles with the learned potential PET-MAD, 2 runs (101 to 109 atoms): 1,912 to 3,399 s each on 16 vCPUs (AMD EPYC, Intel Xeon).", "a search for a fragment's poses among spectators with the learned potential PET-MAD (109 atoms): 911 s on 16 vCPUs (Intel Xeon).", "rev-vdW-DF2 search for a saddle and its ends in our DFT code, with the learned potential PET-MAD choosing the steps (109 atoms): 1,167 s on 16 vCPUs (AMD EPYC).", "r²SCAN+rVV10 single point on a slab in our DFT code, with a search for lower electronic states, 2 runs (104 to 109 atoms): 242 to 541 s each on 16 vCPUs (AMD EPYC, Intel Xeon).", "optB88-vdW single point on a slab in our DFT code, with a search for lower electronic states, 2 runs (104 to 109 atoms): 56 to 364 s each on 16 vCPUs (AMD EPYC, Intel Xeon).", "RPBE single point on a slab in our DFT code, with a search for lower electronic states, 2 runs (104 to 109 atoms): 60 to 73 s each on 16 vCPUs (AMD EPYC).", "rev-vdW-DF2 force constants of an adsorbate by finite differences in our DFT code (109 atoms): 1,435 s on 16 vCPUs (Intel Xeon)."]}